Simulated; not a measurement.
{"material": "amorphous SiO₂/largely crystalline HfO₂ with an oxide layer of 75% Al and 25% Lu", "family": "dipole layers between amorphous silica and largely crystalline hafnia", "design": {"dopant": "Al", "codopant": "Lu", "share": 25}, "added_cations_1e14_per_cm2": {"Al": 5.44, "Lu": 1.81}, "method": "Learned potentials made this structure. NEP89 quenched the two films, and PET-MAD relaxed them, and then, with every mass set to 25 u, melted the middle of the stack at 5000 K, held it at 3200 K for 4.5 ps, cooled it to 1400 K in 9 ps and then to 100 K, and relaxed it. r²SCAN at 500 eV (PAW, Γ point, dipole correction) then relaxed it for up to 12 steps, towards 0.12 eV/Å. Atoms tagged 0 stayed where the potentials put them, and those tagged 2 moved as one body. The undoped stacks' and crystalline oxides' values were calculated beforehand in the DFT code, with the same PAW files. A threshold shift is the vacuum step of a blank, which is the same stack with a layer of HfO₂, less this stack's.", "check_against_measurements": "This method missed its check: for six elements, differences between mean shifts were 0.32 V off, where 0.25 was allowed and predicting no change gives 0.44. That supports a large change's direction, and not its size. The other quantities are unchecked. Measured with Al alone, in other stacks: +40 mV for each 10¹⁴/cm² (Suarez-Segovia et al., IEEE Electron Device Letters), and +0.12 V for 0.56 nm of its oxide (Zheng et al., IEEE Transactions on Electron Devices, 2022). No measured shift was compared for Lu.", "limits": "There is no silicon channel, gate metal or fixed charge, and the layer was put at the interface by hand. The potentials have no explicit long-range electrostatics. PET-MAD's energies favour large dipoles more than r²SCAN's do, so it probably exaggerates differences between layers. The slab's free faces can set its gap. The melt's height is fixed by an assumed volume for each oxide, which the added thickness mostly repeats.", "note": "This is one small glass. Its step scatters from glass to glass by 0.6 to 1.2 V, depending on the layer, so only the mean of many is a prediction. A state's shares are as the DFT code divides it among the atoms, and another division would give other shares.", "zero_of_the_shifts": "The blank only adds HfO₂ to HfO₂, which should shift nothing, yet its vacuum step lies 0.26 ± 0.05 V from that of the stack with no layer, for an unknown cause. So the zero of these shifts is unsure by about that much, and those from the blank were mostly more negative than the measured ones. This layer's mean shift is negative from the blank and positive from the stack with no layer, so the calculation doesn't show which way it moves a threshold.", "threshold_shift_of_all_cells_V": {"mean": -0.041, "standard_error": 0.077, "cells": 127, "mean_from_the_stack_with_no_layer": 0.223}, "r2SCAN": {"vacuum_step_hafnia_less_silica_eV": -2.046, "slab_gap_eV": 3.522, "highest_filled_state_shares": {"O": 0.89, "Si": 0.03, "Hf": 0.0, "Al": 0.0, "Lu": 0.08}, "lowest_empty_state_shares": {"O": 0.47, "Si": 0.01, "Hf": 0.46, "Al": 0.05, "Lu": 0.01}, "threshold_shift_V": 1.499, "largest_force_left_eV_per_angstrom": 0.092, "dopants": {"Al": {"effective_coordination_number": 4.28, "oxygen_bond_angstrom": 1.804, "share_of_its_oxygens_on_Si": 0.23, "share_of_its_oxygens_on_Hf": 0.77}, "Lu": {"effective_coordination_number": 5.05, "oxygen_bond_angstrom": 2.206, "share_of_its_oxygens_on_Si": 0.44, "share_of_its_oxygens_on_Hf": 0.44}}, "Si_O_Si_bridges": 42, "oxygens_on_one_Si": 11, "O_O_bonds": 0}, "structure_from_the_learned_potentials": {"cell_angstrom": [10.5, 10.5, 29.0], "elements": "O O Si Si O O O O O Si O O O Si Si Si O O Si O Si O O Si O Si O Si O O O O O O O Si Si O Si O Si Si Si O O O Si Si O Si O O O O Si O O Si O O O O O O Si O O O O O Si O Hf O O O O Hf Hf Hf O O O O O Hf O Hf O Hf O O O O Hf Hf O O Hf O O O Hf Hf Hf O O O O Hf O O Hf O O Hf Hf O O O O O O O O Hf O Hf O O O O Hf O O O Hf Hf O Hf O O Hf O O Al O Al Lu O O O O Al O O Al O O Lu Al Al O O", "tags": "01011100010100111110101100111011011000000010000101000001101110110101001122121222111121212111222212121112122211222112112212211112111212212221121211111111111111111111", "positions_angstrom": [[4.548, 9.423, 6.44], [9.741, 3.674, 9.52], [1.286, 8.733, 9.049], [2.417, 1.772, 9.425], [4.566, 2.31, 17.504], [4.867, 10.455, 11.591], [8.358, 1.677, 8.61], [8.595, 7.397, 7.904], [8.01, 4.345, 7.715], [4.238, 6.661, 10.422], [7.079, 8.586, 5.95], [2.93, 0.44, 10.152], [4.397, 6.359, 8.827], [4.321, 5.8, 7.33], [6.624, 1.991, 14.154], [8.113, 4.505, 13.342], [8.717, 8.56, 10.165], [7.006, 5.719, 13.366], [9.547, 4.67, 10.772], [0.946, 1.65, 8.592], [9.374, 7.295, 9.304], [2.76, 8.645, 8.362], [6.276, 1.311, 9.987], [4.343, 7.255, 15.126], [8.089, 6.135, 5.724], [7.242, 4.876, 6.371], [6.444, 1.725, 12.584], [5.45, 1.449, 11.355], [9.489, 4.981, 14.056], [6.336, 0.711, 5.468], [3.727, 8.176, 10.788], [3.411, 5.359, 10.962], [6.229, 2.314, 7.508], [5.034, 7.472, 13.656], [0.346, 5.064, 11.641], [0.662, 1.818, 6.981], [0.393, 9.435, 6.374], [3.767, 2.085, 8.442], [6.037, 2.273, 5.91], [2.039, 2.406, 6.406], [8.977, 3.139, 8.179], [6.831, 1.205, 8.508], [3.384, 9.773, 11.264], [0.237, 0.528, 6.075], [6.647, 10.227, 7.887], [4.456, 2.57, 5.769], [3.451, 2.866, 7.025], [8.317, 9.005, 11.621], [1.895, 8.942, 5.932], [3.263, 3.791, 11.431], [9.952, 2.892, 6.896], [6.951, 3.549, 5.398], [3.434, 4.455, 7.307], [9.718, 8.455, 5.781], [8.378, 7.651, 6.316], [4.559, 2.808, 11.267], [2.187, 3.014, 10.463], [3.227, 8.516, 6.788], [2.672, 9.862, 12.691], [8.415, 4.092, 11.807], [2.86, 7.914, 15.459], [3.613, 6.975, 6.46], [2.926, 3.882, 13.004], [5.68, 6.546, 11.2], [6.135, 9.835, 6.39], [8.894, 6.033, 10.162], [0.512, 7.299, 9.226], [7.25, 8.2, 12.456], [0.296, 9.447, 7.987], [5.799, 5.492, 6.764], [6.208, 6.935, 12.663], [1.239, 9.243, 10.57], [1.504, 0.13, 22.072], [5.339, 8.884, 21.593], [9.548, 7.447, 18.74], [0.136, 0.133, 23.545], [1.296, 7.055, 19.947], [9.341, 1.879, 23.172], [1.503, 7.13, 22.071], [9.341, 8.878, 23.175], [7.013, 3.326, 17.022], [8.886, 0.328, 16.937], [4.265, 7.515, 18.976], [7.999, 8.033, 15.91], [5.384, 7.133, 23.551], [8.219, 6.75, 17.415], [8.196, 0.129, 23.6], [5.221, 5.81, 19.332], [2.616, 1.88, 21.788], [0.132, 5.472, 19.305], [4.215, 10.314, 18.742], [4.922, 0.045, 16.055], [0.137, 7.132, 23.545], [8.196, 3.63, 23.599], [4.088, 8.878, 23.176], [6.753, 7.13, 22.077], [6.311, 3.567, 19.73], [0.089, 5.385, 21.588], [0.157, 0.961, 16.154], [7.864, 1.88, 21.789], [5.189, 8.112, 16.216], [9.474, 10.262, 19.501], [4.978, 1.792, 19.443], [1.504, 3.63, 22.071], [5.578, 8.941, 19.478], [8.195, 7.129, 23.602], [5.384, 0.132, 23.55], [7.865, 5.381, 21.788], [0.406, 7.46, 13.453], [3.383, 9.459, 16.944], [7.867, 8.879, 21.789], [5.385, 3.632, 23.551], [4.088, 5.379, 23.177], [6.349, 5.769, 17.604], [3.384, 2.812, 19.705], [4.089, 1.878, 23.178], [6.838, 9.64, 16.01], [6.65, 7.18, 19.936], [0.089, 8.884, 21.588], [5.338, 5.384, 21.594], [8.786, 4.928, 18.706], [0.136, 3.631, 23.543], [2.943, 3.63, 23.599], [6.972, 9.411, 18.022], [1.044, 1.817, 17.863], [0.038, 1.607, 19.565], [1.372, 8.964, 17.534], [6.753, 0.129, 22.078], [6.593, 0.351, 19.928], [0.924, 3.622, 19.851], [7.216, 0.647, 14.788], [2.944, 0.129, 23.6], [5.302, 4.108, 16.582], [0.089, 1.884, 21.586], [2.617, 8.88, 21.785], [1.389, 0.112, 20.002], [9.34, 5.38, 23.173], [6.752, 3.63, 22.077], [5.337, 1.885, 21.593], [2.441, 3.38, 18.041], [8.614, 2.064, 18.973], [2.943, 7.129, 23.598], [0.455, 8.846, 19.364], [2.616, 5.38, 21.787], [7.577, 3.299, 14.247], [8.084, 0.299, 18.598], [3.058, 3.295, 15.924], [2.916, 4.47, 14.608], [0.686, 9.415, 12.686], [9.765, 6.139, 16.33], [2.514, 0.578, 16.121], [0.312, 9.894, 14.869], [4.005, 4.8, 18.043], [0.388, 5.73, 13.235], [1.364, 5.296, 14.728], [10.416, 2.829, 15.63], [4.003, 1.592, 15.894], [5.24, 2.53, 14.916], [1.034, 4.8, 17.563], [0.612, 7.888, 15.586], [7.722, 3.527, 18.58], [0.031, 4.589, 15.797], [4.261, 5.583, 15.226], [9.148, 10.113, 12.285]]}, "structure_after_r2SCAN": {"cell_angstrom": [10.5, 10.5, 29.0], "elements": "O O Si Si O O O O O Si O O O Si Si Si O O Si O Si O O Si O Si O Si O O O O O O O Si Si O Si O Si Si Si O O O Si Si O Si O O O O Si O O Si O O O O O O Si O O O O O Si O Hf O O O O Hf Hf Hf O O O O O Hf O Hf O Hf O O O O Hf Hf O O Hf O O O Hf Hf Hf O O O O Hf O O Hf O O Hf Hf O O O O O O O O Hf O Hf O O O O Hf O O O Hf Hf O Hf O O Hf O O Al O Al Lu O O O O Al O O Al O O Lu Al Al O O", "tags": "01011100010100111110101100111011011000000010000101000001101110110101001122121222111121212111222212121112122211222112112212211112111212212221121211111111111111111111", "positions_angstrom": [[4.548, 9.423, 6.44], [9.814, 3.667, 9.456], [1.286, 8.733, 9.049], [2.419, 1.748, 9.403], [4.678, 1.922, 17.391], [4.822, 10.322, 11.489], [8.358, 1.677, 8.61], [8.595, 7.397, 7.904], [8.01, 4.345, 7.715], [4.282, 6.597, 10.43], [7.079, 8.586, 5.95], [2.918, 0.41, 10.106], [4.397, 6.359, 8.827], [4.321, 5.8, 7.33], [6.756, 1.75, 14.038], [8.206, 4.343, 13.256], [8.732, 8.522, 10.183], [7.191, 5.627, 13.268], [9.602, 4.619, 10.723], [0.946, 1.65, 8.592], [9.375, 7.264, 9.3], [2.76, 8.645, 8.362], [6.219, 1.316, 9.951], [4.453, 6.924, 15.108], [8.089, 6.135, 5.724], [7.242, 4.876, 6.371], [6.533, 1.455, 12.487], [5.42, 1.308, 11.333], [9.617, 4.692, 13.983], [6.336, 0.711, 5.468], [3.698, 8.062, 10.825], [3.531, 5.255, 10.988], [6.229, 2.314, 7.508], [5.149, 7.233, 13.667], [0.418, 4.966, 11.567], [0.662, 1.818, 6.981], [0.393, 9.435, 6.374], [3.767, 2.085, 8.442], [6.037, 2.273, 5.91], [2.039, 2.406, 6.406], [8.977, 3.139, 8.179], [6.831, 1.205, 8.508], [3.288, 9.684, 11.205], [0.237, 0.528, 6.075], [6.647, 10.227, 7.887], [4.456, 2.57, 5.769], [3.451, 2.866, 7.025], [8.363, 8.953, 11.65], [1.895, 8.942, 5.932], [3.28, 3.706, 11.44], [9.952, 2.892, 6.896], [6.951, 3.549, 5.398], [3.434, 4.455, 7.307], [9.718, 8.455, 5.781], [8.378, 7.651, 6.316], [4.554, 2.686, 11.421], [2.215, 2.98, 10.447], [3.227, 8.516, 6.788], [2.676, 9.849, 12.689], [8.492, 3.947, 11.721], [2.96, 7.583, 15.334], [3.613, 6.975, 6.46], [2.789, 3.822, 12.974], [5.761, 6.503, 11.154], [6.135, 9.835, 6.39], [8.924, 5.995, 10.167], [0.512, 7.299, 9.226], [7.288, 8.154, 12.478], [0.296, 9.447, 7.987], [5.799, 5.492, 6.764], [6.318, 6.821, 12.621], [1.37, 9.18, 10.595], [1.665, -0.318, 21.948], [5.5, 8.436, 21.469], [9.728, 7.058, 18.645], [0.297, -0.315, 23.421], [1.455, 6.605, 19.842], [9.502, 1.431, 23.049], [1.664, 6.682, 21.947], [9.502, 8.43, 23.051], [7.13, 2.895, 16.947], [8.811, -0.035, 16.832], [4.386, 7.01, 19.061], [8.114, 7.727, 15.758], [5.545, 6.684, 23.427], [8.224, 6.542, 17.384], [8.357, -0.319, 23.477], [5.382, 5.336, 19.252], [2.777, 1.432, 21.665], [0.222, 5.065, 19.185], [4.394, 9.872, 18.619], [5.156, -0.292, 15.968], [0.298, 6.684, 23.422], [8.357, 3.182, 23.476], [4.249, 8.43, 23.052], [6.914, 6.682, 21.953], [6.46, 3.117, 19.631], [0.25, 4.937, 21.464], [0.153, 0.666, 16.066], [8.025, 1.432, 21.665], [5.231, 7.74, 16.278], [9.676, 9.834, 19.324], [5.098, 1.363, 19.308], [1.664, 3.182, 21.948], [5.71, 8.456, 19.348], [8.356, 6.681, 23.478], [5.545, -0.317, 23.426], [8.026, 4.933, 21.664], [0.546, 7.192, 13.434], [3.533, 9.113, 16.788], [8.028, 8.431, 21.665], [5.546, 3.183, 23.427], [4.249, 4.931, 23.053], [6.471, 5.377, 17.477], [3.519, 2.384, 19.591], [4.25, 1.43, 23.054], [7.119, 9.429, 15.92], [6.844, 6.718, 19.798], [0.25, 8.436, 21.465], [5.499, 4.936, 21.47], [8.87, 4.532, 18.688], [0.297, 3.183, 23.42], [3.104, 3.182, 23.476], [7.224, 8.803, 17.966], [1.148, 1.4, 17.711], [0.203, 1.185, 19.452], [1.565, 8.541, 17.447], [6.914, -0.319, 21.954], [6.761, -0.102, 19.789], [1.076, 3.194, 19.723], [7.44, 0.438, 14.65], [3.105, -0.319, 23.476], [5.452, 3.728, 16.47], [0.25, 1.436, 21.463], [2.778, 8.432, 21.661], [1.562, -0.303, 19.883], [9.501, 4.931, 23.05], [6.913, 3.182, 21.953], [5.498, 1.437, 21.469], [2.568, 2.992, 17.926], [8.781, 1.632, 18.878], [3.104, 6.681, 23.475], [0.655, 8.403, 19.256], [2.777, 4.932, 21.663], [7.561, 3.165, 14.134], [8.203, -0.16, 18.568], [3.156, 2.949, 15.83], [2.955, 4.219, 14.625], [0.756, 9.196, 12.751], [9.736, 5.771, 16.33], [2.691, 0.223, 15.974], [0.362, 9.549, 14.913], [4.142, 4.387, 17.951], [0.544, 5.463, 13.204], [1.416, 5.081, 14.799], [10.441, 2.517, 15.532], [4.161, 1.22, 15.766], [5.351, 2.203, 14.814], [1.12, 4.397, 17.457], [0.705, 7.484, 15.581], [7.879, 3.1, 18.485], [0.05, 4.284, 15.74], [4.366, 5.257, 15.168], [9.268, 9.988, 12.333]]}, "run_times": ["melt and quench of 2 cells with the learned potential PET-MAD, 64 runs (164 atoms): 2,126 to 6,002 s each on 4 vCPUs (AMD EPYC, Intel Xeon).", "r²SCAN relaxation, 128 runs (164 atoms): 113 to 1,000 s each on 16 vCPUs (AMD EPYC, Intel Xeon).", "HSE06 single point, 4 runs (164 atoms): 379 to 558 s each on 16 vCPUs (AMD EPYC)."]}